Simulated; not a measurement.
{"formula": "TaMoS4", "space_group": "Cm", "property": "band gap and magnetic moments under pressure", "method": {"name": "r²SCAN+rVV10, from cells of slightly less and more volume with the shape and atoms relaxed, at 0 K", "program": "dft", "known_error": "In our tests of r²SCAN on nine mostly stiff crystals without moments, the gap's dE/d ln V was on average 1.0 eV from the measured one and its dE/dP 7 meV per GPa, though a soft crystal's error per GPa can be many times that, and those tests say nothing of a magnet's slopes."}, "notes": ["Its molecules, chains or layers are only weakly bound to one another, so the modulus, and any slope per GPa, is rough.", "The remaining notes are on the crystal's structure and ground state.", "With spin–orbit coupling a gap in r²SCAN+rVV10 is usually too narrow, so it needn't be nearer the real one than the gap without.", "r²SCAN+rVV10 can choose the wrong magnetic order, or give one to a crystal that really has none."], "caution": "Some of these results are doubtful; see the notes after them.", "structure": {"cell": {"a": 12.321, "b": 3.263, "c": 5.657, "beta": 98.88}, "sites": [["Ta", "2a", 0, 0, 0], ["Mo", "2a", 0.5001, 0, 0.4912], ["S", "2a", 0.1255, 0, 0.7007], ["S", "2a", 0.372, 0, 0.121], ["S", "2a", 0.6284, 0, 0.2073], ["S", "2a", 0.875, 0, 0.6165]], "relaxed_in": "r²SCAN+rVV10", "starting_structure": "a calculated one from the Alexandria database"}, "values": {"gap_slope_with_pressure_meV_per_GPa": -21.6, "gap_slope_with_log_volume_eV": 0.87, "least_direct_gap_slope_with_log_volume_eV": 0.71, "log_moment_slope_with_log_volume": 2.04, "hydrostatic_bulk_modulus_GPa": 40.2}, "ground_state": {"method": "r²SCAN+rVV10", "program": "dft", "energy_above_hull_meV_per_atom": 9, "band_gap_eV": 0.13, "band_gap_with_spin_orbit_eV": 0.0, "magnetic_order": "antiferromagnetic"}, "notes_on_the_results": {"notes": ["With 1% less and more volume (steps of 0.01 in ln V), and the shape and atoms relaxed, in the same magnetic order, the pressure changes by +0.43 and −0.38 GPa, which is a bulk modulus of 40.2 GPa. Each 1% of volume changes a by 0.74%, b by 0.12% and c by 0.12%, and the angles too.", "The r²SCAN+rVV10 gap changes by −9 meV when squeezed and by +9 meV when stretched, so dE/d ln V is 0.87 eV and dE/dP is −21.6 meV per GPa.", "The least direct gap changes by −7 meV when squeezed and by +7 meV when stretched, so its dE/d ln V is 0.71 eV and its dE/dP is −17.6 meV per GPa.", "The integral of the spin density's size, which is 0.11 μB per atom, changes by −2.11% when squeezed and by +1.98% when stretched, so d ln m/d ln V is 2.04.", "A slope of under 1 eV in the volume is within the method's error, so even its sign is unsure.", "Spin–orbit coupling closes the gap in r²SCAN+rVV10, so these values, which leave it out, may be far off.", "The remaining notes are on the crystal's structure and ground state.", "In r²SCAN+rVV10, a gap as narrow as this crystal's is often half the real one, or less."]}, "run_times": {"this_property": ["r²SCAN+rVV10 relaxation in a fixed cell, 11 runs (12 atoms, 180 k-points, spin-polarised): from 18 s (1 step) to 2.4 min (4 steps) on 16 vCPUs, summing to 17 min.", "r²SCAN+rVV10 single point with band energies, 3 runs (12 atoms, 180 k-points, spin-polarised): from 73 s (bands at 318 k-points) to 84 s (bands at 264 k-points) on 16 vCPUs (Intel Xeon), summing to 3.9 min.", "Together these used 5.6 vCPU-hours."]}}